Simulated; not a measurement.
{"formula": "PdPt3", "space_group": "Cmmm", "property": "Bader charges", "method": {"name": "r²SCAN, with Bader's analysis of the density", "program": "our DFT code", "known_error": "In our tests on over 100 crystals, our DFT code's and VASP's mean charges of an element differed by 0.01 e in the median, and by about 0.3 e at most, in perchlorates, where our DFT code's match a calculation with all the electrons."}, "notes": ["A Bader charge is not an oxidation state: in a salt it's usually smaller, and in an alloy it also counts how the atoms share the space.", "Our own script averages the atoms' charges, and gives any maximum of the density on a bond between two like atoms of a non-metal or metalloid to those atoms.", "Electrons between the atoms, as in an electride, count as an atom's unless the density has a maximum there.", "The values leave out spin–orbit coupling."], "caution": "The crystal's structure or ground state is in some doubt; see the notes after the results.", "structure": {"cell": {"a": 5.571, "b": 7.857, "c": 2.773}, "sites": [["Pd", "2a", 0, 0, 0], ["Pt", "2b", 0.5, 0, 0], ["Pt", "4f", 0.25, 0.25, 0.5]], "relaxed_in": "r²SCAN", "starting_structure": "a calculated one from the Alexandria database"}, "values": {"mean_charges_e": {"Pd": 0.16, "Pt": -0.05}, "mean_basin_volumes_Å3": {"Pd": 13.7, "Pt": 15.7}}, "ground_state": {"method": "r²SCAN", "program": "our DFT code", "energy_above_hull_meV_per_atom": 0, "magnetic_order": "ferromagnetic", "kind_of_order_is_decided_in_this_method": false}, "notes_on_the_results": {"notes": ["The remaining notes are on the crystal's structure and ground state.", "The magnetic order is undecided, since the lowest states are too close to rank with confidence. DFT often gives a metal weak moments that the real one lacks, so this one's may not be real.", "The moments vanish in a run with spin–orbit coupling, so the magnetic order that is given may exist only without it."]}, "run_times": {"this_property": ["Our DFT code, r²SCAN single point with Bader charges (4 atoms, 3,264 k-points, spin-polarised): 56 s on 16 vCPUs (Intel Xeon)."]}}